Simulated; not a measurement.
{"formula": "Ca2Ti7O16", "space_group": "R-3", "property": "electronic permittivity and Born charges", "method": {"name": "HSE06 perturbation theory, with the ions held, on the structure from r²SCAN", "program": "dft", "known_error": "In our tests of HSE06 on 19 crystals without moments, the electronic permittivity was typically 2% from the measured one, and at worst 35% too low."}, "notes": ["The indices and the reflectance, at normal incidence, hold well below the gap and above the vibrations, and the polarisability is by Clausius and Mossotti's relation. A single permittivity is a mean over directions, and the single index and the reflectance follow from the mean electronic permittivity. The principal indices are listed lowest first, and the birefringence is their spread.", "Tensors have x along a and y in the plane of a and b, and a Born tensor is that of the atom at its site's listed position, with a row for each direction of the field. An element's sites are numbered in the structure's order.", "The structure's stability wasn't tested in HSE06.", "The remaining notes are on the crystal's structure and ground state.", "The gap in r²SCAN is typically 20 to 30% too narrow, by our tests."], "structure": {"cell": {"a": 6.033, "c": 24.752}, "sites": [["Ca", "6c", 0, 0, 0.3327], ["Ti", "3a", 0, 0, 0], ["Ti", "18f", 0.0006, 0.3767, 0.1157], ["O", "6c", 0, 0, 0.2341], ["O", "6c", 0, 0, 0.428], ["O", "18f", 0.0087, 0.7285, 0.9573], ["O", "18f", 0.0186, 0.7327, 0.1367]], "relaxed_in": "r²SCAN", "starting_structure": "a guess, made by putting other elements into another crystal's structure, and relaxing or resizing it with learned potentials"}, "values": {"electronic_permittivity": 5.51, "refractive_index": 2.35, "principal_refractive_indices": [2.327, 2.327, 2.388], "birefringence": 0.061, "reflectance_below_the_gap": 0.162, "electronic_polarisability_Å3_per_formula_unit": 37.3, "electronic_permittivity_tensor": [[5.42, 0, 0], [0, 5.42, 0], [0, 0, 5.7]], "born_charges_e": [{"site": "Ca", "mean": 2.47, "tensor": [[2.25, -0.01, 0], [0.01, 2.25, 0], [0, 0, 2.9]]}, {"site": "Ti1", "mean": 6.85, "tensor": [[6.41, 0.14, 0], [-0.14, 6.41, 0], [0, 0, 7.72]]}, {"site": "Ti2", "mean": 5.34, "tensor": [[5.89, 0.64, -0.19], [0.68, 4.58, 0.74], [-0.21, 0.49, 5.55]]}, {"site": "O1", "mean": -2.88, "tensor": [[-3.53, -0.26, 0], [0.26, -3.53, 0], [0, 0, -1.58]]}, {"site": "O2", "mean": -2.52, "tensor": [[-2.97, 0.29, 0], [-0.29, -2.97, 0], [0, 0, -1.61]]}, {"site": "O3", "mean": -2.96, "tensor": [[-1.99, 0.56, 0.69], [0.6, -2.56, -1.36], [0.79, -1.48, -4.32]]}, {"site": "O4", "mean": -2.55, "tensor": [[-2.72, -0.46, 0.13], [-0.48, -2.52, 0.15], [0.07, -0.04, -2.42]]}]}, "ground_state": {"method": "r²SCAN", "program": "dft", "energy_above_hull_meV_per_atom": 43, "magnetic_order": "none"}, "run_times": {"this_property": ["HSE06 single point (25 atoms, 16 k-points): 15 s on 16 vCPUs (AMD EPYC).", "HSE06 DFPT permittivity and Born charges with their ground state (25 atoms, 16 k-points, further k-points of its own for the field's response): 61 s on 16 vCPUs (AMD EPYC).", "Together these used 20 vCPU-minutes."]}}